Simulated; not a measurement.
{"formula": "VPd14Sn", "space_group": "P4/mmm", "property": "magnetic ground state among collinear orders", "method": {"name": "r²SCAN", "program": "dft", "known_error": "On metals of V to Ni other than oxides and halides in our tests, it told rightly whether a magnet has a net moment or is an antiferromagnet in 82 of 96, made strong magnets' net moments 14% too large on average, and gave moments to 13 of 22 that have no magnetic order. Its competing phases and elements may have used any of our builds. Put on one zero, their energies agreed within 0.13 meV per atom in nine of ten, but about one magnetic run in fifty ended in another state."}, "notes": ["The moments are spins alone, and a site's is that within a sphere whose radius is about 0.4 of its atom's shortest bond.", "A label such as Pd1 counts that element's sites, in the structure's order.", "The values with spin–orbit coupling rest on a further run, with no atom moved and the spins started along c. All the others leave it out.", "The polarisation is averaged over about 0.1 eV.", "Moments that are too large can reverse the polarisation's sign, as they do in iron.", "In our tests r²SCAN made most magnetic metals' net moments too large, a few by over half. A weak moment can be several times too large, and even a large one may not be real."], "caution": "Some of these results are doubtful; see the notes after them.", "values": {"magnetic_order": "ferromagnetic", "kind_of_order_is_decided_in_this_method": true, "net_moment_μB_per_formula_unit": 1.04, "magnetisation_T": 0.05, "site_moments_μB": {"V": 1.72, "Pd1": 0.06, "Pd2": -0.11, "Pd3": -0.11, "Pd4": -0.08, "Pd5": -0.07}, "spin_polarisation_at_fermi_level_percent": 25, "with_spin_orbit": {"sizes_of_spin_moments_μB": {"V": 1.67}, "net_spin_moment_μB_per_formula_unit": 1.23}, "without_it_on_the_same_k_points": {"sizes_of_spin_moments_μB": {"V": 1.67}, "net_spin_moment_μB_per_formula_unit": 1.16}, "list_of_orders": [{"order": "parallel spins", "energy_meV_per_magnetic_atom": 0}, {"order": "spins opposed in none of the V–V pairs at 5.56 Å and half at 7.80 Å", "energy_meV_per_magnetic_atom": 12.8}, {"order": "spins opposed in none of the V–V pairs at 5.56 Å and all at 7.80 Å", "energy_meV_per_magnetic_atom": 21}, {"order": "spins opposed in half of the V–V pairs at 5.56 Å and none at 7.80 Å", "energy_meV_per_magnetic_atom": 38}, {"order": "spins opposed in all of the V–V pairs at 5.56 Å and all at 7.80 Å", "energy_meV_per_magnetic_atom": 38}]}, "structure": {"cell": {"a": 5.561, "c": 7.805}, "sites": [["V", "1a", 0, 0, 0], ["Pd", "1b", 0, 0, 0.5], ["Pd", "1d", 0.5, 0.5, 0.5], ["Pd", "2e", 0, 0.5, 0.5], ["Pd", "2f", 0, 0.5, 0], ["Pd", "8r", 0.2464, 0.2464, 0.2462], ["Sn", "1c", 0.5, 0.5, 0]], "relaxed_in": "r²SCAN", "starting_structure": "a calculated one from the Alexandria database"}, "ground_state": {"method": "r²SCAN", "program": "dft", "energy_above_hull_meV_per_atom": 31}, "notes_on_the_results": {"notes": ["By their coarse meshes of k-points, the list's energies can be several meV off.", "This is the lowest state found from eight collinear starts. The list's distances and energies, per V, are from rougher runs with fewer k-points, on the structure relaxed from parallel spins. With the full k-points, and relaxed only where that promised a gain, the best other state of short period (spins opposed in none of the pairs at 5.56 Å and all at 7.80 Å) lies 19.9 meV per V higher. An order that turns over less often, as with two layers up and two down, or unevenly, as with one spin in four, lies closer to parallel spins, at +11.5 meV per V with the full k-points, but isn't counted as the best other state. The list leaves out further states, from +45 up."]}}